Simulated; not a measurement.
{"formula": "Fe13Ni3", "space_group": "Amm2", "property": "plasma frequency and Fermi velocity", "method": {"name": "r²SCAN", "program": "The DFT code and BoltzTraP2 26.3.1", "known_error": "In our tests on 28 metals, its plasma frequencies missed the measured ones by 13% in the median and were mostly too high, most of all in the magnets Fe and FeSn, at 1.7 and 2.6 times the measured."}, "notes": ["BoltzTraP2 interpolated the bands from 3276 irreducible k-points. The sums over the Fermi surface are at 300 K, without spin–orbit coupling. The plasma frequency is Drude's, unscreened. All electrons are taken to have one mean free path λ, which isn't calculated. Correlations that make electrons heavier are left out.", "These are the figures of the magnetic order that is given, and can change much with that order.", "The remaining notes are on the crystal's structure and ground state.", "r²SCAN puts the magnetic metals Cr, Fe and Co too low in energy beside many of their compounds, so one that has been made can seem unstable, most of all where that element is among its competing phases.", "r²SCAN can give a metal moments that are too large, or that the real one lacks, and can choose the wrong order."], "values": {"plasma_frequency_eV": 5.91, "rms_fermi_velocity_1e5_m_per_s": 4.82, "resistivity_times_mean_free_path_1e-16_ohm_m2": 11.2, "lowest_plasma_frequency_eV": 5.89, "highest_plasma_frequency_eV": 5.93, "resistivity_times_mean_free_path_along_best_axis_1e-16_ohm_m2": 11.1, "resistivity_times_mean_free_path_along_worst_axis_1e-16_ohm_m2": 11.4, "spin_polarisation_of_current_percent": 88}, "structure": {"cell": {"a": 5.683, "b": 8.089, "c": 8.079}, "sites": [["Fe", "2a", 0, 0, 0], ["Fe", "2a", 0, 0, 0.4977], ["Fe", "2b", 0.5, 0, 0.5], ["Fe", "4c", 0.2506, 0, 0.7492], ["Fe", "4d", 0, 0.2482, 0.7494], ["Fe", "4e", 0.5, 0.2462, 0.2493], ["Fe", "8f", 0.2506, 0.2489, 0.9998], ["Ni", "2b", 0.5, 0, 0.9949], ["Ni", "4c", 0.2468, 0, 0.2507]], "relaxed_in": "r²SCAN", "starting_structure": "a calculated one from the Alexandria database"}, "ground_state": {"method": "r²SCAN", "program": "dft", "energy_above_hull_meV_per_atom": 15, "magnetic_order": "ferromagnetic"}, "notes_on_the_results": {"notes": ["The plasma frequency is 5.93 eV along b, 5.90 along c and 5.89 along a, with a root mean square of 5.91.", "The resistivity times λ is 11.1 × 10⁻¹⁶ Ω m² along a, 11.1 along b and 11.4 along c, with a harmonic mean of 11.2.", "The mean plasma frequency is 5.72 eV for the majority spin and 1.47 eV for the minority spin, which add in squares. In these sums the two spins have 0.13 and 0.53 states per eV and atom, with root-mean-square velocities of 10.4 and 1.34 × 10⁵ m/s. With one relaxation time, the current's spin polarisation is 88%, in favour of the majority spin."]}, "run_times": {"this_property": ["r²SCAN single point with band energies, 34 runs (16 atoms, 432 k-points, spin-polarised): from 65 s (bands at 160 k-points) to 1.9 min (bands at 219 k-points) on 16 vCPUs (AMD EPYC), summing to 54 min.", "BoltzTraP2, band interpolation and Boltzmann transport, 4 runs (16 atoms, 25 bands): from 40 s (76 irreducible k-points) to 71 s (185 irreducible k-points) on 4 vCPUs (Intel Xeon), summing to 3.6 min.", "BoltzTraP2, band interpolation and Boltzmann transport (16 atoms, 25 bands, 3,276 irreducible k-points): 92 s on 32 vCPUs (Intel Xeon).", "Together these used 15 vCPU-hours."]}}